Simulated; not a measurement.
{"formula": "Sb4Se3", "space_group": "R-3m", "property": "Seebeck coefficient against doping and temperature", "of": {"carriers": "electrons"}, "method": {"name": "Boltzmann equation at a constant relaxation time, on HSE06's bands with spin–orbit coupling, as our own script fitted them to its levels and r²SCAN's", "program": "The DFT code and BoltzTraP2 26.3.1", "known_error": "In our tests on five undoped semimetals at 300 K, it had the wrong sign in two, and missed the measured coefficients by 8 to 79 μV/K, while it gave another, Fe₂VAl, a false gap of about 1 eV. In later tests with the DFT code on ScAs and WSi₂, whose bands overlap by over 1 eV, it had the right signs, and missed their small coefficients by up to 7 μV/K. In our tests on 16 doped crystals with gaps under 1 eV in r²SCAN, it missed 66 measured coefficients by 20 μV/K in the median, and nine in ten by under 70."}, "notes": ["BoltzTraP2 interpolated the bands from 504 k-points that symmetry leaves distinct, and misses further points near the edges by about 5 meV.", "The undoped values hang on the gap, and the coefficient above all on the assumption that electrons and holes have the same relaxation time.", "Each mass is that of one parabolic band with as many electrons and the same conductivity or Seebeck coefficient. Those are of the electrons alone, and count the undoped crystal's own among them.", "The values without an axis are for grains of all orientations side by side.", "While one sign of carrier conducts, the coefficient depends on how the relaxation time changes with energy, and not on its length. The second set of values has scattering in proportion to the density of states, which in doped crystals missed measurements by more, nearly always falling short, and sometimes had the wrong sign.", "Doping only moves the Fermi level in the static crystal's bands, which is crude at 10²¹ per cm³. Phonon drag and polarons are left out, and whether the crystal can be so doped or so heated isn't calculated."], "caution": "Some of these results are doubtful; see the notes after them.", "values": {"net_doping_per_cm3": [1e+18, 1e+19, 1e+20, 1e+21], "seebeck_coefficient_microvolt_per_K": {"300 K": [30, -130, -103, -24], "600 K": [24, -15, -152, -51], "900 K": [0, -13, -115, -75]}, "seebeck_coefficient_with_scattering_by_density_of_states_microvolt_per_K": {"300 K": [92, -3, -41, -6], "600 K": [58, 48, -42, -16], "900 K": [34, 32, -6, -23]}, "seebeck_coefficient_by_axis_microvolt_per_K": {"a": {"300 K": [12, -139, -98, -22], "600 K": [16, -23, -147, -48], "900 K": [-1, -14, -112, -72]}, "c": {"300 K": [96, -88, -123, -28], "600 K": [51, 11, -172, -59], "900 K": [4, -10, -126, -82]}}, "conductivity_over_relaxation_time_1e18_per_ohm_m_s": {"300 K": [1.9, 2.4, 14, 92], "600 K": [7.2, 7.1, 14, 87], "900 K": [14, 14, 17, 81]}, "conductivity_over_relaxation_time_by_axis_1e18_per_ohm_m_s": {"a": {"300 K": [2.2, 2.9, 18, 99], "600 K": [8.3, 8.2, 17, 95], "900 K": [16, 16, 20, 88]}, "c": {"300 K": [1.3, 1.3, 7.7, 76], "600 K": [5.0, 4.7, 8.9, 72], "900 K": [10, 10, 12, 67]}}, "undoped_seebeck_coefficient_microvolt_per_K": {"300 K": 54, "600 K": 29, "900 K": 2}, "undoped_seebeck_coefficient_with_scattering_by_density_of_states_microvolt_per_K": {"300 K": 97, "600 K": 59, "900 K": 35}, "undoped_seebeck_coefficient_by_axis_microvolt_per_K": {"a": {"300 K": 37, "600 K": 21, "900 K": 1}, "c": {"300 K": 114, "600 K": 55, "900 K": 6}}, "undoped_conductivity_over_relaxation_time_1e18_per_ohm_m_s": {"300 K": 2.0, "600 K": 7.2, "900 K": 14}, "undoped_conductivity_over_relaxation_time_by_axis_1e18_per_ohm_m_s": {"a": {"300 K": 2.3, "600 K": 8.3, "900 K": 16}, "c": {"300 K": 1.3, "600 K": 5.0, "900 K": 10}}, "undoped_carriers_of_each_sign_per_cm3": {"300 K": 3.7e+18, "600 K": 1.9e+19, "900 K": 5.2e+19}, "fermi_level_above_the_conduction_band_bottom_eV": {"300 K": [-0.03, 0.0, 0.1, 0.33], "600 K": [-0.04, -0.03, 0.07, 0.32], "900 K": [-0.04, -0.04, 0.03, 0.3]}, "conductivity_mass_in_electron_masses": {"300 K": [0.16, 0.16, 0.2, 0.31], "600 K": [0.2, 0.2, 0.21, 0.32], "900 K": [0.23, 0.24, 0.24, 0.35]}, "seebeck_mass_in_electron_masses": {"300 K": [0.65, 0.65, 0.81, 0.78], "600 K": [0.81, 0.81, 0.88, 0.87], "900 K": [0.89, 0.89, 0.91, 0.87]}, "highest_power_factor_over_relaxation_time_1e10_W_per_m_K2_s": {"300 K": 18, "600 K": 46, "900 K": 63}, "doping_at_that_power_factor_per_cm3": {"300 K": 2e+20, "600 K": 3e+20, "900 K": 4e+20}, "seebeck_coefficient_at_that_power_factor_microvolt_per_K": {"300 K": -77, "600 K": -118, "900 K": -119}, "with_a_coefficient_of_at_least_100_microvolt_per_K": {"highest_power_factor_over_relaxation_time_1e10_W_per_m_K2_s": {"300 K": 15}, "doping_at_that_power_factor_per_cm3": {"300 K": 1e+20}, "seebeck_coefficient_at_that_power_factor_microvolt_per_K": {"300 K": -100}}, "gap_of_these_bands_eV": 0.04}, "structure": {"cell": {"a": 4.119, "c": 40.618}, "sites": [["Sb", "6c", 0, 0, 0.147], ["Sb", "6c", 0, 0, 0.2885], ["Se", "3a", 0, 0, 0], ["Se", "6c", 0, 0, 0.4153]], "relaxed_in": "r²SCAN+rVV10", "starting_structure": "a calculated one from the Alexandria database"}, "ground_state": {"method": "r²SCAN+rVV10", "program": "dft", "energy_above_hull_meV_per_atom": 21, "magnetic_order": "none"}, "notes_on_the_results": {"notes": ["The bands are r²SCAN's, corrected by a fit to HSE06's own levels at 44 k-points. Near the edges the fit misses a point that is left out of it by about 5 meV, on average.", "The bands have a gap of 0.04 eV, against a gap of 0.05 eV in r²SCAN with spin–orbit coupling. A narrow gap or an overlap can change much with the method, and these results with it. HSE06 was made self-consistent on a thin k-mesh, which can widen a narrow gap by about 0.05 eV.", "Within 0.3 eV of their bottom, the conduction bands have minima at a point near k = (0.05, 0.05, 1.5) (6 valleys), at a point near k = (0, 0.13, 0.12) (6 valleys, 0.11 eV higher) and at a point near k = (0, 0.37, 1.3) (6 valleys, 0.14 eV higher). Here k is in the reciprocal axes of the conventional cell. Valleys with a barrier of under 15 meV between them count as one.", "If the real crystal has a gap, even HSE06 may leave it too narrow or closed, since the structure was relaxed without one, which can move the bonds that set it.", "The undoped crystal's own electrons and holes change the coefficient by 10 μV/K or more up to 10¹⁹ per cm³ at 300 K, up to 10²⁰ at 600 K and up to 10²⁰ at 900 K, and the second set's often at heavier doping and lower temperature too. Those values, of which some even have their sign reversed, hang on the gap, and on giving electrons and holes the same relaxation time.", "The highest power factor is sought among the dopings of 10¹⁷ to 10²¹ per cm³ that give the coefficient the carriers' own sign, and leave the Fermi level within 0.5 eV of the gap. At 300 K its coefficient is under 100 μV/K in size, so the carriers' own conduction of heat would leave a poor thermoelectric.", "The remaining notes are on the crystal's structure and ground state.", "The ground state's bands, in r²SCAN+rVV10, touch or overlap only slightly, and that functional can close a real gap."]}, "run_times": {"this_property": ["r²SCAN single point, 3 runs (7 atoms): from 7 s (64 k-points) to 16 s (432 k-points) on 4 vCPUs (AMD EPYC), summing to 35 s.", "r²SCAN single point with band energies, 4 runs (7 atoms, 128 k-points): from 13 s (bands at 57 k-points) to 18 s (bands at 89 k-points) on 4 vCPUs (AMD EPYC), summing to 60 s.", "r²SCAN single point with band energies (7 atoms, 128 k-points, bands at 442 k-points): 13 s on 16 vCPUs (AMD EPYC).", "r²SCAN+SOC single point with band energies, 8 runs (7 atoms, 98 k-points): from 12 s (bands at 28 k-points) to 66 s (bands at 107 k-points) on 16 vCPUs (AMD EPYC), summing to 3.2 min.", "r²SCAN+SOC single point with band energies (7 atoms, 98 k-points, bands at 4 k-points): 16 s on 4 vCPUs (AMD EPYC).", "Gaussian-process model of a hybrid's correction to the bands, 3 runs: 1 to 2 s each on 4 vCPUs (Intel Xeon), summing to 5 s.", "HSE06+SOC single point with band energies, 2 runs (7 atoms, 16 k-points, light settings): 2.3 min (bands at 22 k-points) and 2.8 min (bands at 18 k-points) on 16 vCPUs (AMD EPYC).", "BoltzTraP2, band interpolation and Boltzmann transport (7 atoms, 7 bands, 504 irreducible k-points): 12 s on 4 vCPUs (Intel Xeon).", "BoltzTraP2, band interpolation and search for valleys (7 atoms, 7 bands, 504 irreducible k-points): 12 s on 4 vCPUs (Intel Xeon).", "Together these used 2.4 vCPU-hours."]}}